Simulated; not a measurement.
{"formula": "TaB", "space_group": "Cmcm", "property": "vacancy", "of": {"defect": "B vacancy", "charge": 0}, "method": {"name": "r²SCAN supercell, relaxed in a fixed cell", "program": "dft", "known_error": "In 25 pure metals the vacancy's energy was 0.3 eV from the measured one on average and up to 1.1 eV off; no alloy or metallic compound was checked, and of magnetic compounds only two oxides, whose O vacancies were 0.3 and 0.9 eV too high."}, "notes": ["It is in a supercell of 68 atoms that repeats every 9.3 Å.", "In the compound the chemical potential of B is at most its element's, and wherever it is lower, the vacancy costs less by as much.", "The values leave out spin–orbit coupling."], "values": {"formation_energy_with_its_atom_put_in_its_element_eV": 2.74, "the_same_with_no_atom_moved_eV": 2.82, "element_as": "α-rhombohedral B (space group R-3m)", "change_of_net_moment_muB": 0.0}, "structure": {"cell": {"a": 3.279, "b": 8.683, "c": 3.155}, "sites": [["Ta", "4c", 0, 0.1455, 0.25], ["B", "4c", 0, 0.44, 0.25]], "relaxed_in": "r²SCAN", "starting_structure": "a measured one from the Crystallography Open Database"}, "ground_state": {"method": "r²SCAN", "program": "dft", "energy_above_hull_meV_per_atom": 0, "magnetic_order": "none"}, "notes_on_the_results": {"notes": ["Relaxing moves the nearest atoms: 2 B by 0.05 Å outwards on average.", "A learned potential (PET-OMat) gave DFT its first guess, and found no other low minimum by pushing the atoms around this vacancy."]}, "run_times": {"this_property": ["The learned potential PET-OMat, relaxations of a supercell with a vacancy (67 atoms, 1 defect position): 30 s on 16 vCPUs (AMD EPYC).", "r²SCAN relaxation in a fixed cell, 2 runs (3×3×3 k-mesh): 4.5 min (68 atoms, 3 steps) and 4.6 min (67 atoms, 5 steps) on 16 vCPUs (AMD EPYC).", "r²SCAN single point, 5 runs: from 8 s (4 atoms, 3,570 k-points) to 8.7 min (67 atoms, 210 k-points) on 16 vCPUs, summing to 17 min.", "r²SCAN single point (4 atoms, 459 k-points): 4 s on 4 vCPUs (AMD EPYC).", "Together these used 7.1 vCPU-hours.", "Its runs, timed or not, include those on the perfect crystal, but not any shared ones behind its element's energy."]}}